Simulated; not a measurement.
{"formula": "Ag2SnSeS2", "space_group": "Cmc2_1", "property": "Bader charges", "method": {"name": "r²SCAN+rVV10, with Bader's analysis of the density", "program": "our DFT code", "known_error": "In our tests on over 100 crystals, our DFT code's and VASP's mean charges of an element differed by 0.01 e in the median, and by about 0.3 e at most, in perchlorates, where our DFT code's match a calculation with all the electrons."}, "notes": ["A Bader charge is not an oxidation state: in a salt it's usually smaller, and in an alloy it also counts how the atoms share the space.", "Our own script averages the atoms' charges, and gives any maximum of the density on a bond between two like atoms of a non-metal or metalloid to those atoms.", "The values leave out spin–orbit coupling.", "The remaining notes are on the crystal's structure and ground state.", "r²SCAN+rVV10 puts Cu's and Ag's filled d levels too high, so such a compound's gap is typically 0.6 to 1.1 eV too narrow, and can close."], "structure": {"cell": {"a": 12.282, "b": 7.174, "c": 6.843}, "sites": [["Ag", "8b", 0.1741, 0.1448, 0], ["Sn", "4a", 0, 0.3286, 0.4623], ["Se", "4a", 0, 0.3274, 0.845], ["S", "8b", 0.164, 0.1797, 0.3644]], "relaxed_in": "r²SCAN+rVV10", "starting_structure": "a calculated one from the Alexandria database"}, "values": {"mean_charges_e": {"Ag": 0.42, "Sn": 1.43, "Se": -0.68, "S": -0.79}, "mean_basin_volumes_Å3": {"Ag": 22.7, "Sn": 20.2, "Se": 31.6, "S": 26.8}}, "ground_state": {"method": "r²SCAN+rVV10", "program": "our DFT code", "energy_above_hull_meV_per_atom": 40, "magnetic_order": "none"}, "run_times": {"this_property": ["Our DFT code, r²SCAN+rVV10 single point with Bader charges (12 atoms, 128 k-points): 61 s on 4 vCPUs (AMD EPYC)."]}}